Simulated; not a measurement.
{"material": "amorphous Ti₀.₉Zr₀.₁O₂ on monolayer MoS₂", "family": "amorphous insulators on monolayer channels", "design": {"channel": "MoS2", "host": "Ti", "guest": "Zr", "share": 0.1, "nitrogen": 0}, "what": "one cell of amorphous Ti₀.₉Zr₀.₁O₂", "formula": "Ti31Zr3O68", "method": "Quenched from the melt with the learned potential PET-MAD, which also gave the vibrations, and relaxed with its cell in r²SCAN (our DFT code). The gap with vibrations is from one snapshot, so its difference from the gap at rest is noisy. A gap is at Γ. It passes over one filled level for every 20 anions, and up to as many empty ones that are spread over fewer than ten atoms. Our DFT code is version 0.2.0, and VASP is version 6.6.1, in our patched build r10. PET-MAD gives forces in two ways, as the gradient of its energy and by a quicker direct prediction, which needn't agree with it. This cell was quenched with the gradient, and the glasses in the method's own check against measurements with the direct forces. The optical permittivity is from r²SCAN in VASP.", "check_against_measurements": {"summary": "This method failed its check, against 20 barriers for holes by photoemission on MoS₂ and WS₂ of one or more layers. A change of insulator was 1.31 eV off (root mean square), where 0.5 was allowed and predicting no change gives 1.28. The values were 1.0 eV off, and the worst, one each of TiO₂ and ZnO, 2.5 eV. Three changes of channel on silica were 0.95 eV off, against 0.57. Six conduction edges by internal photoemission were from 0.4 eV too low to 1.4 eV too high. These figures are from before hydrogen was tethered to the anions in the melt. The channel's gap, which the barrier for electrons subtracts, is unchecked, as are the density, the permittivity and the bonds.", "properties": {}}, "caveats": ["By our own rule, a cell is partly crystallised if its cations' strongest Bragg peak is over half a perfect crystal's. Glassy ones have 0.15 to 0.4 of it, and some lie between.", "The hybrid's gaps of these glasses can miss those of real films by about 2 eV either way. Silica's is 9.9 eV against a measured 8.9 (Afanas'ev and Stesmans, 2000)."], "quench_ps": 13.8, "partly_crystallised": false, "density_g_cm3": 3.451, "optical_permittivity_zz": 4.661, "gap_ev": {"r2scan": 3.194, "hse06": 4.4, "dielectric_dependent_pbe0": 4.826, "dielectric_dependent_pbe0_with_vibrations": 4.56}, "cations": {"Ti": {"anions_around": 5.419, "median_bond_angstrom": 1.926}, "Zr": {"anions_around": 6.667, "median_bond_angstrom": 2.114}}, "largest_force_left_ev_angstrom": 0.048, "structure_from_learned_potential": {"lattice_angstrom": [[11.119, 0.0, 0.0], [0.0, 11.119, 0.0], [0.0, 0.0, 11.119]], "sites_fractional": [["O", 0.3083, 0.3593, 0.0603], ["O", 0.0569, 0.5634, 0.6442], ["O", 0.2077, 0.3047, 0.3937], ["O", 0.6129, 0.7326, 0.6095], ["Ti", 0.699, 0.3409, 0.055], ["O", 0.6874, 0.8522, 0.7752], ["O", 0.3584, 0.3455, 0.8085], ["O", 0.7195, 0.6758, 0.9254], ["O", 0.7612, 0.27, 0.613], ["Ti", 0.9836, 0.2627, 0.9082], ["Ti", 0.3323, 0.5031, 0.1524], ["Ti", 0.2681, 0.2765, 0.9307], ["O", 0.8357, 0.7624, 0.1263], ["O", 0.3804, 0.1508, 0.9199], ["Ti", 0.9849, 0.8128, 0.174], ["O", 0.7288, 0.0395, 0.9876], ["O", 0.1097, 0.3813, 0.8661], ["Ti", 0.6194, 0.6955, 0.7808], ["Zr", 0.0941, 0.5283, 0.0169], ["O", 0.7978, 0.1495, 0.4114], ["O", 0.3726, 0.8093, 0.0727], ["O", 0.825, 0.3325, 0.9284], ["O", 0.9544, 0.5803, 0.9139], ["O", 0.2304, 0.6922, 0.7784], ["Ti", 0.687, 0.267, 0.3304], ["O", 0.4051, 0.2962, 0.5312], ["Ti", 0.5119, 0.2613, 0.8195], ["Ti", 0.9378, 0.2646, 0.1675], ["O", 0.9961, 0.3145, 0.5432], ["O", 0.032, 0.925, 0.0681], ["O", 0.3805, 0.5589, 0.6069], ["O", 0.4435, 0.8689, 0.3179], ["O", 0.1842, 0.6059, 0.4479], ["O", 0.1052, 0.7969, 0.2971], ["Ti", 0.0668, 0.9233, 0.4247], ["Ti", 0.3799, 0.286, 0.3755], ["O", 0.4721, 0.6934, 0.8432], ["Ti", 0.7631, 0.871, 0.6183], ["Ti", 0.6227, 0.9641, 0.0961], ["Ti", 0.8133, 0.5157, 0.8802], ["Zr", 0.8908, 0.1432, 0.5994], ["O", 0.4125, 0.4322, 0.2963], ["Ti", 0.0606, 0.3929, 0.6818], ["O", 0.7737, 0.2347, 0.1704], ["O", 0.6173, 0.3753, 0.1995], ["Ti", 0.7861, 0.9878, 0.3739], ["Ti", 0.3834, 0.9897, 0.9817], ["Ti", 0.4473, 0.7481, 0.1993], ["Ti", 0.3351, 0.9963, 0.2623], ["O", 0.508, 0.5837, 0.1478], ["O", 0.704, 0.9955, 0.2373], ["O", 0.6047, 0.7947, 0.1288], ["O", 0.9832, 0.2143, 0.752], ["O", 0.6879, 0.543, 0.7544], ["O", 0.478, 0.0238, 0.1357], ["O", 0.5786, 0.1232, 0.7702], ["O", 0.6822, 0.4178, 0.4122], ["O", 0.8632, 0.7452, 0.6231], ["O", 0.1413, 0.167, 0.9533], ["O", 0.9309, 0.9232, 0.3075], ["O", 0.3815, 0.8026, 0.548], ["O", 0.2097, 0.3791, 0.6434], ["Ti", 0.5254, 0.7866, 0.4766], ["Ti", 0.7448, 0.4261, 0.6352], ["O", 0.5314, 0.6568, 0.3757], ["Ti", 0.3826, 0.4061, 0.6483], ["O", 0.2975, 0.8959, 0.8819], ["O", 0.5523, 0.3685, 0.6997], ["O", 0.6687, 0.9006, 0.4706], ["O", 0.0049, 0.3745, 0.0704], ["O", 0.2134, 0.9697, 0.3745], ["O", 0.2702, 0.591, 0.0036], ["O", 0.0564, 0.167, 0.2334], ["O", 0.5762, 0.3099, 0.9586], ["O", 0.9258, 0.36, 0.3154], ["O", 0.2508, 0.0196, 0.1141], ["O", 0.8768, 0.4361, 0.7351], ["O", 0.5488, 0.2158, 0.3625], ["O", 0.7343, 0.5825, 0.2583], ["O", 0.3489, 0.1455, 0.2999], ["Ti", 0.5736, 0.5135, 0.2923], ["Ti", 0.0641, 0.2491, 0.4039], ["O", 0.3095, 0.6558, 0.2426], ["O", 0.7945, 0.0284, 0.7129], ["O", 0.0463, 0.1005, 0.4789], ["O", 0.0514, 0.6637, 0.1296], ["Ti", 0.843, 0.5044, 0.3623], ["O", 0.536, 0.9441, 0.9326], ["Ti", 0.7129, 0.6693, 0.0932], ["Ti", 0.3237, 0.7312, 0.904], ["Zr", 0.2535, 0.6878, 0.5986], ["Ti", 0.0936, 0.0731, 0.0869], ["O", 0.8357, 0.5315, 0.5265], ["O", 0.174, 0.4872, 0.1995], ["O", 0.0839, 0.799, 0.5374], ["O", 0.9446, 0.1532, 0.034], ["Ti", 0.149, 0.6336, 0.295], ["O", 0.9649, 0.616, 0.3679], ["O", 0.8833, 0.9597, 0.5262], ["Ti", 0.9754, 0.6551, 0.5421], ["Ti", 0.6728, 0.0103, 0.8393], ["O", 0.7461, 0.4991, 0.0442]]}, "structure_after_r2scan": {"lattice_angstrom": [[11.091, 0.055, 0.01], [0.055, 11.136, 0.086], [0.01, 0.086, 11.088]], "sites_fractional": [["O", 0.3057, 0.3617, 0.0579], ["O", 0.0581, 0.5646, 0.6428], ["O", 0.208, 0.3063, 0.3928], ["O", 0.6095, 0.7347, 0.6102], ["Ti", 0.6991, 0.3414, 0.0572], ["O", 0.6851, 0.8525, 0.7751], ["O", 0.3601, 0.3474, 0.8084], ["O", 0.7191, 0.6767, 0.9256], ["O", 0.7635, 0.269, 0.6142], ["Ti", 0.985, 0.2623, 0.9072], ["Ti", 0.3343, 0.5032, 0.1517], ["Ti", 0.2683, 0.2764, 0.93], ["O", 0.835, 0.761, 0.1284], ["O", 0.3809, 0.1513, 0.9191], ["Ti", 0.9852, 0.8113, 0.1714], ["O", 0.7293, 0.0405, 0.9851], ["O", 0.1099, 0.3804, 0.8625], ["Ti", 0.6183, 0.696, 0.7807], ["Zr", 0.0968, 0.5279, 0.0157], ["O", 0.7992, 0.1493, 0.4111], ["O", 0.3733, 0.8119, 0.0716], ["O", 0.828, 0.3356, 0.9336], ["O", 0.9551, 0.5788, 0.914], ["O", 0.228, 0.6941, 0.7776], ["Ti", 0.6861, 0.2675, 0.331], ["O", 0.4048, 0.2918, 0.5328], ["Ti", 0.5134, 0.2615, 0.8195], ["Ti", 0.9402, 0.2653, 0.1685], ["O", 0.9973, 0.3141, 0.5445], ["O", 0.0326, 0.9244, 0.0646], ["O", 0.3828, 0.559, 0.608], ["O", 0.4439, 0.8678, 0.3177], ["O", 0.1909, 0.6013, 0.4454], ["O", 0.1033, 0.7949, 0.2958], ["Ti", 0.0644, 0.9221, 0.4224], ["Ti", 0.3799, 0.2846, 0.3764], ["O", 0.4705, 0.6951, 0.8433], ["Ti", 0.76, 0.8723, 0.6176], ["Ti", 0.6231, 0.9658, 0.0954], ["Ti", 0.813, 0.5172, 0.8815], ["Zr", 0.892, 0.141, 0.5994], ["O", 0.414, 0.4321, 0.297], ["Ti", 0.0601, 0.3946, 0.6809], ["O", 0.7755, 0.2357, 0.1726], ["O", 0.617, 0.376, 0.2014], ["Ti", 0.7862, 0.989, 0.3729], ["Ti", 0.3827, 0.989, 0.9818], ["Ti", 0.4488, 0.7481, 0.1984], ["Ti", 0.3354, 0.9974, 0.262], ["O", 0.5127, 0.5869, 0.1493], ["O", 0.7033, 0.9985, 0.2359], ["O", 0.606, 0.7968, 0.1299], ["O", 0.9814, 0.21, 0.7539], ["O", 0.6876, 0.5429, 0.7563], ["O", 0.4769, 0.025, 0.1342], ["O", 0.5773, 0.1235, 0.7678], ["O", 0.6806, 0.4171, 0.414], ["O", 0.8589, 0.7435, 0.6276], ["O", 0.1406, 0.168, 0.9541], ["O", 0.9318, 0.9264, 0.3037], ["O", 0.3771, 0.8014, 0.5463], ["O", 0.2106, 0.3824, 0.6423], ["Ti", 0.5221, 0.7881, 0.4757], ["Ti", 0.7427, 0.4242, 0.6377], ["O", 0.5312, 0.656, 0.3781], ["Ti", 0.3832, 0.4053, 0.6465], ["O", 0.2942, 0.8989, 0.8818], ["O", 0.5548, 0.3692, 0.6981], ["O", 0.667, 0.9028, 0.4702], ["O", 0.012, 0.3744, 0.0727], ["O", 0.2117, 0.9677, 0.3717], ["O", 0.2726, 0.5931, 0.0033], ["O", 0.0576, 0.1654, 0.2353], ["O", 0.5777, 0.3078, 0.9585], ["O", 0.9279, 0.3606, 0.317], ["O", 0.2504, 0.0209, 0.1144], ["O", 0.8771, 0.4351, 0.7362], ["O", 0.549, 0.2132, 0.3643], ["O", 0.7355, 0.5811, 0.2597], ["O", 0.3482, 0.1461, 0.2994], ["Ti", 0.5746, 0.5136, 0.2974], ["Ti", 0.065, 0.2489, 0.4053], ["O", 0.3107, 0.6555, 0.2392], ["O", 0.7924, 0.0257, 0.7085], ["O", 0.0457, 0.0994, 0.48], ["O", 0.0532, 0.6634, 0.1265], ["Ti", 0.8446, 0.5039, 0.3643], ["O", 0.5357, 0.9441, 0.9324], ["Ti", 0.7116, 0.6685, 0.0941], ["Ti", 0.3211, 0.7344, 0.9024], ["Zr", 0.2509, 0.6847, 0.5973], ["Ti", 0.0913, 0.0721, 0.088], ["O", 0.8332, 0.5304, 0.5281], ["O", 0.1772, 0.4872, 0.2002], ["O", 0.0817, 0.7947, 0.5345], ["O", 0.9439, 0.1544, 0.0371], ["Ti", 0.1514, 0.6323, 0.2946], ["O", 0.9644, 0.6165, 0.3711], ["O", 0.8839, 0.9558, 0.5233], ["Ti", 0.9691, 0.656, 0.5441], ["Ti", 0.672, 0.0096, 0.8378], ["O", 0.7445, 0.4996, 0.0454]]}, "run_times": ["r²SCAN and HSE06 on the channel in our DFT code, 2 runs (3 to 12 atoms): 8 to 30 s each on 16 vCPUs (AMD EPYC, Intel Xeon).", "melt and quench of the film with PET-MAD, 16 runs (126 atoms): 878 to 4,429 s each on 4 vCPUs (AMD EPYC, Intel Xeon).", "relaxation of the sheet on the film with PET-MAD and D3, 16 runs (162 atoms): 410 to 1,611 s each on 4 vCPUs (AMD EPYC, Intel Xeon).", "r²SCAN+rVV10 relaxation of the stack in our DFT code, 15 runs (162 atoms): 62 to 128 s each on 16 vCPUs (AMD EPYC, Intel Xeon).", "melt, quench and vibrations of the glass with PET-MAD, on its energy's gradient, 6 runs (102 atoms): 3,658 to 3,861 s each on 4 vCPUs (AMD EPYC).", "r²SCAN relaxation of the glass in our DFT code, 6 runs (102 atoms): 208 to 464 s each on 16 vCPUs (AMD EPYC, Intel Xeon).", "levels of the glass in our DFT code, once with HSE06 and twice with dielectric-dependent PBE0, 6 runs (102 atoms): 257 to 1,268 s each on 16 vCPUs (AMD EPYC, Intel Xeon).", "r²SCAN+rVV10 relaxation of the stack in our DFT code, with no result as it stopped with an error, 2 runs: 146 to 153 s each on 16 vCPUs (AMD EPYC)."]}